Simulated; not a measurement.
{"formula": "Ni5Pt6Sb", "space_group": "Immm", "property": "magnetic ground state among collinear orders", "method": {"name": "r²SCAN", "program": "dft", "known_error": "On metals of V to Ni other than oxides and halides in our tests, it told rightly whether a magnet has a net moment or is an antiferromagnet in 82 of 96, made strong magnets' net moments 14% too large on average, and gave moments to 13 of 22 that have no magnetic order. Its competing phases and elements may have used any of our builds. Put on one zero, their energies agreed within 0.13 meV per atom in nine of ten, but about one magnetic run in fifty ended in another state."}, "notes": ["The moments are spins alone, and a site's is that within a sphere whose radius is about 0.4 of its atom's shortest bond.", "A label such as Ni1 counts that element's sites, in the structure's order.", "The values with spin–orbit coupling rest on a further run, with no atom moved and the spins started along c. All the others leave it out.", "Moments that are too large can reverse the polarisation's sign, as they do in iron.", "In our tests r²SCAN made most magnetic metals' net moments too large, a few by over half. A weak moment can be several times too large, and even a large one may not be real."], "caution": "Some of these results are doubtful; see the notes after them.", "structure": {"cell": {"a": 3.921, "b": 7.268, "c": 11.708}, "sites": [["Ni", "2a", 0, 0, 0], ["Ni", "4i", 0, 0, 0.3298], ["Ni", "4j", 0.5, 0, 0.1695], ["Pt", "4h", 0, 0.2689, 0.5], ["Pt", "8l", 0, 0.2457, 0.1697], ["Sb", "2d", 0.5, 0, 0.5]], "relaxed_in": "r²SCAN", "starting_structure": "a calculated one from the Alexandria database"}, "values": {"magnetic_order": "ferromagnetic", "kind_of_order_is_decided_in_this_method": true, "net_moment_μB_per_formula_unit": 5.61, "magnetisation_T": 0.39, "site_moments_μB": {"Ni1": 1.06, "Ni2": 0.79, "Ni3": 0.97, "Pt1": 0.22, "Pt2": 0.25}, "spin_polarisation_at_fermi_level_percent": -55, "with_spin_orbit": {"sizes_of_spin_moments_μB": {"Ni": {"from": 0.76, "to": 0.95}, "Pt": 0.23}, "net_spin_moment_μB_per_formula_unit": 5.33}, "without_it_on_the_same_k_points": {"sizes_of_spin_moments_μB": {"Ni": {"from": 0.77, "to": 1.02}, "Pt": 0.24}, "net_spin_moment_μB_per_formula_unit": 5.47}, "list_of_orders": [{"order": "parallel spins", "energy_meV_per_magnetic_atom": 0}, {"order": "spins opposed in none of the Ni2–Ni3 pairs at 2.71 Å, none of the Ni1–Ni3 pairs at 2.79 Å and half of the Ni2–Ni3 pairs at 3.63 Å", "energy_meV_per_magnetic_atom": 19.2}, {"order": "spins opposed in none of the Ni2–Ni3 pairs at 2.71 Å, all of the Ni1–Ni3 pairs at 2.79 Å and none of the Ni2–Ni3 pairs at 3.63 Å", "energy_meV_per_magnetic_atom": 20}, {"order": "spins opposed in all of the Ni2–Ni3 pairs at 2.71 Å, all of the Ni1–Ni3 pairs at 2.79 Å and all of the Ni2–Ni3 pairs at 3.63 Å", "energy_meV_per_magnetic_atom": 31}]}, "ground_state": {"method": "r²SCAN", "program": "dft", "energy_above_hull_meV_per_atom": 41}, "notes_on_the_results": {"notes": ["By their coarse meshes of k-points, the list's energies can be several meV off.", "The polarisation is averaged over about 0.1 eV, and is negative since it favours the minority spin.", "This is the lowest state found from 23 collinear starts. The list's distances and energies, per Ni, are from rougher runs with fewer k-points, on the structure relaxed from parallel spins. With the two compared states relaxed and with the full k-points, the best other state (spins opposed in none of the Ni2–Ni3 pairs at 2.71 Å, all of Ni1–Ni3 at 2.79 Å and none of Ni2–Ni3 at 3.63 Å) lies 16.1 meV per Ni higher. The list leaves out further states, from +30 up."]}}